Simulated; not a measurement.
{"formula": "Na4ICl3", "space_group": "P2/c", "property": "Bader charges", "method": {"name": "r²SCAN+rVV10, with Bader's analysis of the density", "program": "our DFT code", "known_error": "In our tests on over 100 crystals, our DFT code's and VASP's mean charges of an element differed by 0.01 e in the median, and by about 0.3 e at most, in perchlorates, where our DFT code's match a calculation with all the electrons."}, "notes": ["A Bader charge is not an oxidation state: in a salt it's usually smaller, and in an alloy it also counts how the atoms share the space.", "Our own script averages the atoms' charges, and gives any maximum of the density on a bond between two like atoms of a non-metal or metalloid to those atoms.", "The values leave out spin–orbit coupling.", "The remaining notes are on the crystal's structure and ground state.", "The gap of a halide in r²SCAN+rVV10 is typically 25 to 35% too narrow, by our tests.", "With spin–orbit coupling a gap in r²SCAN+rVV10 is usually too narrow, so it needn't be nearer the real one than the gap without."], "structure": {"cell": {"a": 7.084, "b": 8.23, "c": 7.121, "beta": 109.66}, "sites": [["Na", "4g", 0.2529, 0.1102, 0.0167], ["Na", "4g", 0.2763, 0.3589, 0.4956], ["I", "2e", 0, 0.6276, 0.25], ["Cl", "2e", 0, 0.1198, 0.25], ["Cl", "2f", 0.5, 0.3669, 0.25], ["Cl", "2f", 0.5, 0.8795, 0.25]], "relaxed_in": "r²SCAN+rVV10", "starting_structure": "a calculated one from the Alexandria database"}, "values": {"mean_charges_e": {"Na": 0.88, "I": -0.83, "Cl": -0.89}, "mean_basin_volumes_Å3": {"Na": 9.4, "I": 48.9, "Cl": 36.3}}, "ground_state": {"method": "r²SCAN+rVV10", "program": "our DFT code", "energy_above_hull_meV_per_atom": 32, "magnetic_order": "none"}, "run_times": {"this_property": ["Our DFT code, r²SCAN+rVV10 single point with Bader charges (16 atoms, 120 k-points): 10 s on 16 vCPUs (Intel Xeon)."]}}